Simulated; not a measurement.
{"series": "Guests in place of Ni at the coincidence interface of Si-terminated NiSi2(111) with N-terminated TiN(111)", "what_changes": "the guest", "about": "These values are gathered from the members' own records, and the series may have further members that aren't given here. A pair of members is compared in the methods that have both. The methods disagree on it if two put it in opposite orders, each by more than any stated margin, and it's otherwise too close to tell if one is within that margin. Signs are counted likewise. A percentage is null where the mean size is within the margin. Agreement between methods doesn't show that they're right.", "quantities": [{"quantity": "segregation energy, in eV: the guest's lowest form at the interface less its lowest in the bulk, so negative where it's bound", "methods_and_checks": ["r²SCAN relaxations, from a learned potential's search, with the other methods as single points on those structures, scaled to their own lattices. They're at 0 K, with one guest in a small periodic cell. A guest is kept to its named sort of site, in the bulk too, though it may prefer another. In our tests on 6 cases at interfaces, twice the area moved the lowest segregation energy by 0.04 eV on average (8% of the mean size, and at most 0.11 eV), and the change in the work of separation by 0.07 eV on average (8% of the mean size, and at most 0.18 eV). Harder searches on other potentials found a form over 0.05 eV lower, in the bulk or at the interface, in none of 20 random cases, and on the faces in 4 of 20. None of those tests had a compound wire or SiO2. Too few measurements could be compared to pass or fail our segregation energies at interfaces. Against the only one, a loosely measured enthalpy at Al's interface with Al₂O₃, r²SCAN bound the guest too weakly, by 57% of the measured size. The clean interface already has Si on a site of the crystal's Ni (1.7 Å from the plane) and Ni on a site of the crystal's Si (4.1 Å from the plane). Sites here are named by their atoms in the clean cell. So a guest or vacancy in such an atom's place is really on the other sublattice, and its binding includes that antisite's removal, while the other element in its place restores the crystal's order."], "members": [{"member": "Al in place of Ni", "r²SCAN": -1.82, "PBEsol": -1.97, "RPBE": -1.47}, {"member": "Si in place of Ni", "r²SCAN": -1.54, "PBEsol": -1.52, "RPBE": -1.31}, {"member": "P in place of Ni", "r²SCAN": -2.57, "PBEsol": -2.26, "RPBE": -2.2}, {"member": "S in place of Ni", "r²SCAN": -3.48, "PBEsol": -3.17, "RPBE": -3.05}, {"member": "Cl in place of Ni", "r²SCAN": -3.86, "PBEsol": -3.65, "RPBE": -3.44}, {"member": "Cu in place of Ni", "r²SCAN": -0.99, "PBEsol": -0.86, "RPBE": -0.77}], "agreement": {"margin": 0.05, "all methods": {"on_each_member's_sign": {"agree": 6, "disagree": 0}, "on_each_pair's_order": {"agree": 15, "disagree": 0}}, "PBEsol against r²SCAN": {"on_each_member's_sign": {"agree": 6, "disagree": 0}, "on_each_pair's_order": {"agree": 15, "disagree": 0}, "mean_difference": 0.138, "mean_absolute_difference_as_percent_of_the_mean_size": 7.9, "mean_absolute_difference_in_changes_between_members_as_percent_of_their_mean_size": 15.5}, "RPBE against r²SCAN": {"on_each_member's_sign": {"agree": 6, "disagree": 0}, "on_each_pair's_order": {"agree": 15, "disagree": 0}, "mean_difference": 0.337, "mean_absolute_difference_as_percent_of_the_mean_size": 14.2, "mean_absolute_difference_in_changes_between_members_as_percent_of_their_mean_size": 7.8}}}, {"quantity": "change in the ideal work of separation, in eV for each guest, when the interface is parted into two free faces, with the guest on the face of the wire", "methods_and_checks": ["r²SCAN relaxations, from a learned potential's search, with the other methods as single points on those structures, scaled to their own lattices. They're at 0 K, with one guest in a small periodic cell. A guest is kept to its named sort of site, in the bulk too, though it may prefer another. In our tests on 6 cases at interfaces, twice the area moved the lowest segregation energy by 0.04 eV on average (8% of the mean size, and at most 0.11 eV), and the change in the work of separation by 0.07 eV on average (8% of the mean size, and at most 0.18 eV). Harder searches on other potentials found a form over 0.05 eV lower, in the bulk or at the interface, in none of 20 random cases, and on the faces in 4 of 20. None of those tests had a compound wire or SiO2. This sort missed its lab check, of the sign of a guest's effect on adhesion. With the guest in the lowest form that counted on either face, r²SCAN (in some cases r²SCAN+rVV10) had the right sign in 12 of 13 cases where it lowers a measured adhesion, and in 6 of 11 where it raises one (3 of 11 before we found values on oxides' faces unsound, and stopped counting them). With the guest kept on the wire's face those were 9 of 13 and 9 of 11. Most of the measurements are loose, and a bare face can be far more reactive than a real one. The clean interface already has Si on a site of the crystal's Ni (1.7 Å from the plane) and Ni on a site of the crystal's Si (4.1 Å from the plane). Sites here are named by their atoms in the clean cell. So a guest or vacancy in such an atom's place is really on the other sublattice, and its binding includes that antisite's removal, while the other element in its place restores the crystal's order."], "members": [{"member": "Al in place of Ni", "note": "In r²SCAN, on the faces, the final single point has forces of up to 0.41 eV/Å, so the form may lie somewhat lower. The clean NiSi2 parts more easily within itself, so this isn't where the joint would break, and its own atoms may also gain by staying on the other face. So its faces are metastable, and the value of a guest that disturbs them is unsure by up to about 1.0 eV.", "r²SCAN": -1.48, "PBEsol": -1.06, "RPBE": -1.22}, {"member": "Si in place of Ni", "note": "The clean NiSi2 parts more easily within itself, so this isn't where the joint would break, and its own atoms may also gain by staying on the other face. So its faces are metastable, and the value of a guest that disturbs them is unsure by up to about 1.0 eV.", "r²SCAN": -1.68, "PBEsol": -1.35, "RPBE": -1.32}, {"member": "S in place of Ni", "note": "Relaxed again without the guest, the host of the form on the NiSi2 ends in another form, 0.13 eV below the clean parted cell in r²SCAN. The guest's energies there count from that host. If it takes that form only once the guest has gone, they're too high by as much. The clean NiSi2 parts more easily within itself, so this isn't where the joint would break, and its own atoms may also gain by staying on the other face. So its faces are metastable, and the value of a guest that disturbs them is unsure by up to about 1.0 eV.", "r²SCAN": -2.73, "PBEsol": -2.15, "RPBE": -2.23}, {"member": "Cl in place of Ni", "note": "Relaxed again without the guest, the host of the form on the NiSi2 ends in another form, 1.05 eV below the clean parted cell in r²SCAN. The guest's energies there count from that host. If it takes that form only once the guest has gone, they're too high by as much. The clean NiSi2 parts more easily within itself, so this isn't where the joint would break, and its own atoms may also gain by staying on the other face. So its faces are metastable, and the value of a guest that disturbs them is unsure by up to about 1.1 eV.", "r²SCAN": -2.74, "PBEsol": -2.16, "RPBE": -2.46}, {"member": "Cu in place of Ni", "note": "The clean NiSi2 parts more easily within itself, so this isn't where the joint would break, and its own atoms may also gain by staying on the other face. So its faces are metastable, and the value of a guest that disturbs them is unsure by up to about 1.1 eV.", "r²SCAN": -0.55, "PBEsol": -0.46, "RPBE": -0.5}], "agreement": {"margin": 0.05, "all methods": {"on_each_member's_sign": {"agree": 5, "disagree": 0}, "on_each_pair's_order": {"agree": 9, "disagree": 0, "too_close_to_tell": 1}}, "PBEsol against r²SCAN": {"on_each_member's_sign": {"agree": 5, "disagree": 0}, "on_each_pair's_order": {"agree": 9, "disagree": 0, "too_close_to_tell": 1}, "mean_difference": 0.4, "mean_absolute_difference_as_percent_of_the_mean_size": 21.8, "mean_absolute_difference_in_changes_between_members_as_percent_of_their_mean_size": 21.8}, "RPBE against r²SCAN": {"on_each_member's_sign": {"agree": 5, "disagree": 0}, "on_each_pair's_order": {"agree": 9, "disagree": 0, "too_close_to_tell": 1}, "mean_difference": 0.29, "mean_absolute_difference_as_percent_of_the_mean_size": 15.8, "mean_absolute_difference_in_changes_between_members_as_percent_of_their_mean_size": 17.8}}}]}